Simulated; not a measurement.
{"formula": "SnVO4", "space_group": "I4_1md", "property": "lattice thermal conductivity", "of": {"temperature_K": 600}, "method": {"name": "the phonons' Boltzmann equation with three-phonon, four-phonon and isotope scattering but none by spins, and wave-like tunnelling between branches, on forces from r²SCAN+U", "program": "The DFT code, phono3py 4.13 and FourPhonon 1.3, with our own scripts for the force constants", "known_error": "In our tests near 300 K, some in PBEsol, crystals that were too anharmonic for this method or had imaginary modes came out at 0.3 to 4 times the measured value."}, "notes": ["The crystal is taken as perfectly ordered, and any mixing of its elements on one kind of site, as in a solid solution, would usually lower the conductivity, and greatly if their masses differ widely.", "An element's sites are numbered in the order in which the structure lists them.", "Wavevectors q are in the reciprocal axes of the conventional cell.", "The values leave out spin–orbit coupling.", "The remaining notes are on the crystal's structure and ground state.", "r²SCAN+U can choose the wrong magnetic order, or give one to a crystal that really has none.", "A U can give moments to a compound with one d electron that really has none, as it does the metal SrVO₃, and VO₂, whose ions really pair."], "caution": "Some of these results are doubtful; see the notes after them.", "structure": {"cell": {"a": 6.512, "c": 6.205}, "sites": [["Sn", "4a", 0, 0, 0], ["V", "4a", 0, 0, 0.4978], ["O", "8b", 0, 0.1907, 0.2625], ["O", "8b", 0, 0.2027, 0.742]], "relaxed_in": "r²SCAN+U (U = 1 eV on V)", "starting_structure": "a calculated one from the Alexandria database"}, "values": {"conductivity_W_per_m_K": null}, "ground_state": {"method": "r²SCAN+U", "program": "dft", "energy_above_hull_meV_per_atom": 40, "magnetic_order": "antiferromagnetic"}, "notes_on_the_results": {"notes": ["The conductivity isn't settled, since at 600 K the calculated widths of its phonons are on average 9.3% of their frequencies, and we trust this perturbation theory only up to 8%. The fitted force constants give no imaginary phonon.", "The solution itself came to 2.89 W/(m K), as a mean over directions. That and the figures below may be far off, and count as no values. In our tests, crystals that were too anharmonic mostly came out at 0.4 to 0.9 times their measured conductivities, but CuI at 4 times. The force constants were fitted to the forces in 58 randomly displaced supercells, with Born charges found by perturbation theory with PBEsol+U, on the crystal as relaxed in that, with a U of 2.4 eV on V.", "By direction, the solution came to 2.84 W/(m K) in the plane of a and b, and 2.99 along c.", "The forces are those of the antiferromagnetic state that was calculated, at 0 K. Its spins or orbitals then have less symmetry than the crystal, so the fit averages the force constants over their domains, and misses the harmonic forces by 1.3%. Heat that the spins carry is left out, and so is their scattering of phonons. That scattering would lower the lattice's part, above all where the spins are disordered. In our test at 300 K, MnF₂, MnO and MnTe, and NiO and Fe₂O₃ with a U, came out at 0.7 to 1.4 times their measured conductivities, but Cr₂O₃ at 3.4 times.", "The heat capacity is 3.47 MJ/(m³ K). In displacements as large as classical thermal motion's, the cubic forces are 18% of the harmonic ones. The strongest bonds set that figure, which says little of a loosely held atom. Over all the modes, most of which carry little heat, the phonons' widths are on average 9.3% of their frequencies. Four-phonon collisions make 22% of the scattering of those that carry the heat.", "Half of the heat is carried by phonons below 87 cm⁻¹, and nine tenths below 316, in a spectrum that reaches 796. Half is carried by free paths of over 4.9 nm, in modes that hold 0.70% of the heat capacity. Half is carried by phonons that are faster than 3.7 km/s, and half by those that live longer than 1.1 ps. These medians follow whichever modes still carry the heat, so more scattering can raise them.", "By frequency, in steps of 50 cm⁻¹ from zero, the shares of the heat are 24, 33, 10, 11, 6, 4, 4, 2 and 1%, with 4% above 450. By branch, counted from the lowest at each wavevector, the first 6 carry 21, 25, 16, 4, 5 and 4%, and the other 30 together 25%.", "These are the 8 modes with the largest shares of the heat on this mesh of 686 wavevectors, each with its number of equivalent wavevectors, its frequency, speed and lifetime, and their joint share: branch 2 at q = (1/7, 0, 0), ×4, 33 cm⁻¹, 4.3 km/s, 31 ps, 10.5%; branch 3 at q = (0, 0, 1/7), ×2, 66 cm⁻¹, 8.4 km/s, 6.7 ps, 4.5%; branch 1 at q = (1/7, 1/7, 0), ×4, 46 cm⁻¹, 4.2 km/s, 16 ps, 4.4%; branch 3 at q = (1/7, 0, 1/7), ×8, 88 cm⁻¹, 7.6 km/s, 1.8 ps, 3.4%; branch 1 at q = (1/7, 0, 0), ×4, 20 cm⁻¹, 2.5 km/s, 29 ps, 3.4%; branch 3 at q = (1/7, 0, 0), ×4, 64 cm⁻¹, 8.4 km/s, 1.7 ps, 2.2%; branch 2 at q = (1/7, 0, 1/7), ×8, 51 cm⁻¹, 4.6 km/s, 3.0 ps, 2.0%; branch 2 at q = (2/7, 1/7, 0), ×8, 73 cm⁻¹, 7.1 km/s, 1.6 ps, 1.9%. The modes nearest Γ also stand for the longer waves that the mesh misses, so their shares, and those of the lowest frequencies, depend on the mesh. The four-phonon rates are sampled at random, so the lifetime and share of a mode that is scattered mostly that way can be far off.", "It would be 20% higher without four-phonon scattering, the same with one isotope of each element, and 1% higher by relaxation times. Tunnelling between modes gives 37% of it, or 1.1 W/(m K), which is left out of the shares of the heat above. Our own correction for the longest sound waves, which phono3py's mesh samples poorly, gives 10% of the conductivity. In grains of 100 nm, whose walls scatter every phonon, it is 2.57 W/(m K), or 89% as much. Of the heat in those grains, tunnelling aside, half is carried below 112 cm⁻¹ and nine tenths below 339, and the lowest three branches carry 55%. With the bulk crystal's tunnelling, the conductivity within such a grain is 2.47 W/(m K) along a, 2.47 along b and 2.77 along c. Tunnelling isn't calculated again for the mean values without four-phonon scattering, with one isotope of each element and in grains, but is held at 1.1 W/(m K).", "By the fitted force constants, the lowest optical mode at Γ is 117 cm⁻¹, moving the atoms mostly perpendicular to c, with 65% of its kinetic energy on O (59% on O2), 18% on Sn and 17% on V; and the lowest mode of the waves that double the cell, at the zone-boundary point q = (0, 0, 1), is 66 cm⁻¹, moving the atoms mostly perpendicular to c, with 57% of its kinetic energy on Sn and 36% on V.", "At 600 K its phonons are strongly damped. Heat then also shifts their frequencies, which is left out, and can change the value by a third or more.", "A separate calculation of its harmonic spectrum, by frozen waves, found no imaginary mode at its own wavevectors.", "The remaining notes are on the crystal's structure and ground state.", "Another structure of this formula, one from the Materials Project in space group Cmmm, lies 13 meV per atom below the crystal."]}, "run_times": {"this_property": ["Drawing of randomly displaced supercells: 3 s on 4 vCPUs (AMD EPYC).", "r²SCAN+U single point, 62 runs (spin-polarised): from 35 s (72 atoms, 2×2×2 k-mesh) to 21 min (120 atoms, 18 k-points) on 16 vCPUs (AMD EPYC), summing to 1.8 h.", "PBEsol+U single point, 4 runs (24 atoms, spin-polarised): from 14 s (18 k-points, light settings) to 20 s (32 k-points) on 4 vCPUs (AMD EPYC), summing to 66 s.", "PBEsol+U single point (24 atoms, 144 k-points, spin-polarised): 19 s on 16 vCPUs (AMD EPYC).", "PBEsol+U search for the lowest filling of the orbitals, 2 runs (24 atoms, 16 k-points, spin-polarised, light settings): 14 to 72 s each on 4 vCPUs (AMD EPYC).", "PBEsol+U relaxation (24 atoms, 32 k-points, spin-polarised, 6 steps): 18 s on 16 vCPUs (AMD EPYC).", "PBEsol+U single point with band energies, 2 runs (24 atoms, 144 k-points, spin-polarised): 34 s (bands at 50 k-points) and 38 s (bands at 89 k-points) on 16 vCPUs (AMD EPYC).", "PBEsol+U DFPT permittivity and Born charges with their ground state (24 atoms, 96 k-points, 384-point k-mesh for the field's response in a reduced basis, spin-polarised): 11 min on 16 vCPUs (AMD EPYC).", "phono3py and FourPhonon, phonon Boltzmann transport with three-phonon scattering and randomly sampled four-phonon processes, after a fit of force constants to given forces (12 atoms, 686 three-phonon q-points): 2.9 min on 16 vCPUs (AMD EPYC).", "Together these used 33 vCPU-hours."]}}